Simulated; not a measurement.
{"formula": "LaPt6Ga4", "space_group": "P-6m2", "property": "electric field gradients and quadrupole couplings", "method": {"name": "r²SCAN", "program": "dft", "known_error": "These runs use's own PAW data, which differ from the ground state's."}, "notes": ["The gradients are for atoms at rest. Vzz is the tensor's principal value of largest size. A coupling is the size of eQVzz/h, for the isotope's tabulated quadrupole moment Q (Stone, IAEA, INDC(NDS)-0833, 2021). A site's number counts its element's sites in the structure's order.", "Spin–orbit coupling is left out, which can move the gradients at and beside Pt. In our tests it moved some heavy elements' by next to nothing, and Bi's in Bi₂Se₃ by over half."], "caution": "Some of these results are doubtful; see the notes after them.", "values": {"sites": {"La": {"Vzz_1e21_V_per_m2": -8.62, "asymmetry": 0.0, "isotope": "139La", "quadrupole_coupling_size_MHz": 42.9, "highest_NQR_line_MHz": 9.2}, "Pt1": {"Vzz_1e21_V_per_m2": -5.06, "asymmetry": 0.14, "Vzz_axis": "at right angles to c (towards a neighbouring Ga)"}, "Pt2": {"Vzz_1e21_V_per_m2": 13.1, "asymmetry": 0.1, "Vzz_axis": "along c"}, "Ga1": {"Vzz_1e21_V_per_m2": 0.92, "asymmetry": 0.0, "isotope": "69Ga", "quadrupole_coupling_size_MHz": 3.81, "highest_NQR_line_MHz": 1.91}, "Ga2": {"Vzz_1e21_V_per_m2": -5.28, "asymmetry": 1.0, "isotope": "69Ga", "quadrupole_coupling_size_MHz": 21.8, "highest_NQR_line_MHz": 12.6}}}, "structure": {"cell": {"a": 7.318, "c": 3.973}, "sites": [["La", "1a", 0, 0, 0], ["Pt", "3j", 0.5333, 0.4667, 0], ["Pt", "3k", 0.1982, 0.8018, 0.5], ["Ga", "1c", "1/3", "2/3", 0], ["Ga", "3k", 0.8003, 0.1997, 0.5]], "relaxed_in": "r²SCAN", "starting_structure": "a calculated one from the Alexandria database"}, "ground_state": {"method": "r²SCAN", "program": "dft", "energy_above_hull_meV_per_atom": 0, "magnetic_order": "none"}, "notes_on_the_results": {"notes": ["By Löwdin's projections in the DFT code, Pt1's d orbitals hold 9.02 electrons, and dxy + dx²−y² − (dxz + dyz)/2 − dz² is +0.02, with z along the axis of Vzz; Pt2's d orbitals hold 9.02 electrons, and dxy + dx²−y² − (dxz + dyz)/2 − dz² is −0.05, with z along the axis of Vzz. These counts move charge from anions to cations, so they compare only between sites with like neighbours, and to about 0.03 electron. A positive imbalance makes Vzz more positive, but uneven p orbitals, which aren't counted, often outweigh it.", "The gradient at Pt1 and Pt2 is what is left of large parts that cancel.", "At La, Ga1 and Ga2, a coarser mesh of k-points may change the gradient by up to a quarter, or by 0.04 × 10²¹ V/m² where it is small.", "We haven't compared a gradient at Pt1 and Pt2 with measurement, so the known error doesn't cover it.", "Where the asymmetry is near 1, Vzz's sign and axis say little."]}, "run_times": {"this_property": ["r²SCAN single point with electric field gradients (11 atoms, 1,296 k-points): 1.7 min on 4 vCPUs (Intel Xeon).", "r²SCAN single point with electric field gradients on a coarser k-mesh as a check (11 atoms, 637 k-points): 47 s on 4 vCPUs (Intel Xeon).", "r²SCAN single point (11 atoms, 637 k-points): 33 s on 4 vCPUs (AMD EPYC).", "Together these used 12 vCPU-minutes."]}}